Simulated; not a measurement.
{"formula": "SrUO2N", "space_group": "I4/mcm", "property": "relaxed structure and formation energy", "method": {"name": "r²SCAN", "program": "dft", "known_error": "On compounds of Pa to Cm in our tests, with or without rVV10, it missed over 50 measured formation enthalpies by 0.07 to 0.08 eV per atom and 147 volumes by 2.2% on average. Its competing phases and elements may have used any of our builds. Put on one zero, their energies agreed within 0.13 meV per atom in nine of ten, but about one magnetic run in fifty ended in another state."}, "notes": ["A learned potential took the relaxation's first steps, and DFT finished it. No distortion of lower symmetry was looked for, except any that an order of spins or orbitals brings, so the crystal may be unstable against one.", "The values with spin–orbit coupling rest on a further run, with no atom moved and the spins started along c. All the others leave it out. With Pa to Cm we haven't tested the coupling's effect on the formation energy against measurement, and it can differ much between functionals and between programs.", "The hull is built from a list of measured and predicted phases of these elements, in the same method. Most of those were relaxed by a learned potential and then loosely by DFT, which in a few left the potential's cell as it was.", "In our tests the cohesive energies of Th to Cm missed by up to 1 eV per atom.", "Our list of phases has no other structure of this formula, so none was compared.", "A partly filled 5f shell has several states in r²SCAN, and a calculation can end in one that is up to 0.1 eV per atom above the lowest, with another gap and another ranking of the magnetic orders.", "The moments on uranium are the spins alone, without the orbital moment, which opposes the spin and is usually as large or larger. The real moments on uranium, and their order, may be quite different, or they may vanish.", "Uranium has no stable isotope, so this crystal is radioactive.", "With spin–orbit coupling a gap in r²SCAN is usually too narrow, so it needn't be nearer the real one than the gap without.", "r²SCAN can choose the wrong magnetic order, or give one to a crystal that really has none."], "values": {"formation_energy_eV_per_atom": -2.86, "energy_above_hull_meV_per_atom": 0, "cohesive_energy_eV_per_atom": 6.41, "band_gap_eV": 1.4, "gap_is_direct": true, "least_direct_gap_eV": 1.4, "density_g_per_cm3": 7.97, "volume_Å3_per_atom": 15.49, "magnetic_order": "antiferromagnetic", "kind_of_order_is_decided_in_this_method": true, "net_moment_μB_per_formula_unit": 0.0, "formation_energy_with_spin_orbit_eV_per_atom": -2.884, "band_gap_with_spin_orbit_eV": 1.04, "dimensions_of_bonding": 3, "is_polar": false, "nearest_neighbours_Å": {"U–N": 2.14, "U–O": 2.22, "Sr–O": 2.61}, "neighbours": {"Sr": "4 O at 2.61 Å and 4 N at 3.01 Å [4 more O at 3.49 Å]", "U": "2 N at 2.14 Å and 4 O at 2.22 Å [UN₂O₄ octahedron]", "O": "2 U at 2.22 Å (147° apart) and 2 Sr at 2.61 Å", "N": "2 U at 2.14 Å (180° apart) and 4 Sr at 3.01 Å"}, "shortest_distances_of_other_pairs_Å": {"Sr–U": 3.69}, "lowest_mixture_of_other_formulas": [{"formula": "Sr4U2O9", "space_group": "P2_1/c", "share_of_atoms": 0.667, "formation_energy_eV_per_atom": -3.437, "structure_is_from": "the Materials Project"}, {"formula": "SrU2N4", "space_group": "Fd-3m", "share_of_atoms": 0.156, "formation_energy_eV_per_atom": -1.583, "structure_is_by_analogy": true}, {"formula": "U4N7", "space_group": "I4cm", "share_of_atoms": 0.102, "formation_energy_eV_per_atom": -1.659, "structure_is_from": "the Materials Project"}, {"formula": "U16N25", "space_group": "R3", "share_of_atoms": 0.076, "formation_energy_eV_per_atom": -1.674, "structure_is_from": "the Materials Project"}], "energy_above_that_mixture_meV_per_atom": -26}, "structure": {"cell": {"a": 6.018, "c": 8.555}, "sites": [["Sr", "4b", 0, 0.5, 0.25], ["U", "4c", 0, 0, 0], ["O", "8h", 0.1764, 0.6764, 0], ["N", "4a", 0, 0, 0.25]], "relaxed_in": "r²SCAN", "before_relaxation": {"source": "a calculated one from the Alexandria database", "space_group": "I4/mcm", "cell": {"a": 6.05, "c": 8.597}, "sites": [["Sr", "4b", 0, 0.5, 0.25], ["U", "4c", 0, 0, 0], ["O", "8h", 0.1779, 0.6779, 0], ["N", "4a", 0, 0, 0.25]]}}, "notes_on_the_results": {"notes": ["Through its 4 O and 4 N, Sr shares edges with 6 Sr and 8 U, and corners with 4 Sr. Through its 4 O and 2 N, U shares edges with 8 Sr, and corners with 6 U (U–O/N–U 147 to 180°).", "The formation energy is relative to fcc Sr (ferromagnetic in r²SCAN, unlike the real metal; the moments lower that metal by about 8 meV per Sr atom), α-U, O₂ molecules and N₂ molecules.", "The band gap is direct, at Γ. The valence bands are as high at a point near k = (0.36, 0.12, 0), to within 0.01 eV. r²SCAN puts the filled 5f levels of uranium too high and the empty ones too low, so the real gap may be much wider than r²SCAN's, as it was by 1.5 to 2 eV in our tests of three dioxides. Here k is in the reciprocal axes of the conventional cell."]}, "run_times": {"relaxation_and_ground_state": ["The learned potential PET-OMat, first guess at the structure, which DFT may not use (10 atoms): 7 s on 4 vCPUs (AMD EPYC).", "r²SCAN single point, 12 runs: from 3 s (10 atoms, 75 k-points, light settings) to 21 s (10 atoms, 6×6×6 k-mesh, spin-polarised) on 4 vCPUs, summing to 2.1 min.", "r²SCAN relaxation (10 atoms, 75 k-points, spin-polarised, 6 steps): 28 s on 4 vCPUs (AMD EPYC).", "r²SCAN single point with band energies, 2 runs (10 atoms, 6×6×6 k-mesh, spin-polarised): 13 s (bands at 42 k-points) and 20 s (bands at 76 k-points) on 16 vCPUs (Intel Xeon).", "r²SCAN single point with band energies (10 atoms, 75 k-points, bands at 13 k-points, spin-polarised): 16 s on 4 vCPUs (Intel Xeon).", "r²SCAN+SOC single point with band energies, 2 runs (10 atoms, 75 k-points): 11 s (bands at 13 k-points) and 21 s (with a search for the band edges over many further k-points) on 16 vCPUs (Intel Xeon).", "Together these used 29 vCPU-minutes."]}}